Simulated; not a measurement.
{"formula": "YZr2Zn3", "space_group": "P4/mmm", "property": "Bader charges", "method": {"name": "r²SCAN, with Bader's analysis of the density", "program": "our DFT code", "known_error": "In our tests on over 100 crystals, our DFT code's and VASP's mean charges of an element differed by 0.01 e in the median, and by about 0.3 e at most, in perchlorates, where our DFT code's match a calculation with all the electrons."}, "notes": ["Sites are numbered by element in the order of the structure's list, and are given only where an element's atoms differ by 0.05 e or more.", "A Bader charge is not an oxidation state: in a salt it's usually smaller, and in an alloy it also counts how the atoms share the space.", "Our own script averages the atoms' charges, and gives any maximum of the density on a bond between two like atoms of a non-metal or metalloid to those atoms.", "Electrons between the atoms, as in an electride, count as an atom's unless the density has a maximum there."], "values": {"mean_charges_e": {"Y": 1.42, "Zr": 1.09, "Zn": -1.2}, "charges_of_unlike_sites_e": {"Zn1": -1.03, "Zn2": -1.29}, "mean_basin_volumes_Å3": {"Y": 17.1, "Zr": 17.3, "Zn": 22.0}}, "structure": {"cell": {"a": 3.402, "c": 10.16}, "sites": [["Y", "1a", 0, 0, 0], ["Zr", "2g", 0, 0, 0.3404], ["Zn", "1d", 0.5, 0.5, 0.5], ["Zn", "2h", 0.5, 0.5, 0.1865]], "relaxed_in": "r²SCAN", "starting_structure": "a calculated one from the Alexandria database"}, "ground_state": {"method": "r²SCAN", "program": "our DFT code", "energy_above_hull_meV_per_atom": 23, "magnetic_order": "none"}, "run_times": {"this_property": ["Our DFT code, r²SCAN single point with Bader charges (6 atoms, 726 k-points): 12 s on 4 vCPUs (AMD EPYC)."]}}